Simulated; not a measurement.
{"material": "Ru on 4H-SiC(000-1)", "family": "contacts to silicon carbide", "design": {"semiconductor": "4H-SiC", "face": "(000-1)", "contact": "Ru"}, "name": "Ru on 4H-SiC(000-1)", "semiconductor": "4H-SiC", "semiconductor_face": "(000-1)", "contact": "Ru", "contact_structure": "hcp", "contact_space_group": "P6_3/mmc", "spin": "none, so any magnetic order is left out", "terminating_element": null, "segregated_element": null, "method": "Periodic cells of alternating semiconductor and contact, each with two interfaces and its own orientation of the contact, which takes the strain. The learned potential PET-MAD chose each cell's endings and arrangement. Our DFT code then relaxed all but the semiconductor's middle in r²SCAN (PAW, 480 eV). A barrier joins r²SCAN's Fermi level to the bulk's HSE06 band edges through the electrostatic potential in that middle, with spin–orbit coupling in the valence edge. It is the named face's, and the interface energy is the mean of that face's and the opposite one's. The interface energy is against the bulk semiconductor and the strained contact, whose strain energy is the learned potential's, at the chemical potentials given, and against the pure element for any added atoms. A relaxation has settled once its forces are under 0.12 eV/Å and the next step promises under 0.03 eV, or once they are under 0.35 eV/Å and two steps have gained under 0.03 eV.", "check_against_measurements": {"summary": "This method failed its comparison with measurements on such contacts. Against 8 published barriers of cleanly laid or reacted contacts on bare 6H-SiC, it was 0.39 eV off (root mean square), and 0.18 eV too high on average. Seven more, on oxygen-covered 3C-SiC, were 0.71 eV too low. Over all 15, the difference between two contacts was 0.51 eV off, which is worse than the 0.41 eV of predicting none, and had the right sign in only 12 of 23 pairs that differ by 0.2 eV or more. Most compounds, and interface energies, are unchecked. The calculated gaps are 0.11 to 0.14 eV under the measured ones in Hara's thesis (Kyoto University). So these values are this method's, and aren't known to be a real contact's.", "properties": {}}, "notes": ["on this polar face the barrier is rough, as the potential's slope in the semiconductor's middle is followed in a straight line to the face", "every interface is clean and at 0 K; the search lets the outer 3 to 4 Å of each crystal mix, which for a reactive metal can take up most or all of the contact, as that may be only 11 Å thick", "the search is short and can miss the lowest arrangement, and the barriers have no image lowering or band bending", "the k-mesh is shifted to leave out the zone's centre, so states at a band's very edge aren't sampled; a negative barrier means that the Fermi level lies in the band, and its size is rough", "VASP supplied the band edges' small steps from the k-mesh to the true extrema, and the spin–orbit shift", "the search could add or remove outer atoms, so the element that meets the contact needn't be the one that usually ends this face"], "caution": "Some of these results are doubtful; see the notes after them.", "electron_barrier_eV": 1.29, "hole_barrier_eV": 1.85, "hse06_band_gap_eV": 3.14, "interface_energy_J_per_m2": 1.23, "values_are": "means over the cells", "cells_without_a_result": 0, "barrier_standard_error_eV": 0.19, "barrier_standard_error_is": "from the 0.27 eV by which such a contact's cells usually scatter", "chemical_potentials_against_the_elements_eV": {"Si": -0.36, "C": -0.36, "Ru": 0.0}, "cells": [{"contact_face": "(0001)", "contact_strains_percent": [-1.5, -1.5], "area_angstrom2": 24.6, "formula": "C24Ru30Si29", "electron_barrier_eV": 1.19, "hole_barrier_eV": 1.95, "interface_energy_J_per_m2": 1.15, "rough_electron_barrier_at_the_opposite_face_eV": 2.03, "k_mesh": [6, 6, 1], "largest_force_eV_per_angstrom": 0.082, "relaxation_settled": true, "thickest_mixed_layer_angstrom": 0.7, "contact_atoms": 30, "contact_atoms_over_3.6_angstrom_from_the_semiconductors": 17, "structure_from_the_learned_potential": {"lattice_angstrom": [[4.614, 2.664, 0.0], [-4.614, 2.664, 0.0], [0.773, -2.231, 39.459]], "species": ["Ru", "Ru", "Ru", "Ru", "Si", "Ru", "Ru", "Ru", "Si", "Si", "Si", "C", "C", "C", "Si", "Si", "Si", "C", "C", "C", "Si", "Si", "Si", "C", "C", "C", "Si", "Si", "Si", "C", "C", "C", "Si", "Si", "Si", "C", "C", "C", "Si", "Si", "Si", "C", "C", "C", "Si", "Si", "Si", "C", "C", "C", "Si", "Si", "Si", "C", "C", "C", "Si", "Si", "Si", "Ru", "Ru", "Ru", "Si", "Ru", "Ru", "Ru", "Ru", "Ru", "Ru", "Ru", "Ru", "Ru", "Ru", "Ru", "Ru", "Ru", "Ru", "Ru", "Ru", "Ru", "Ru", "Ru", "Ru"], "cartesian_positions_angstrom": [[0.756, 3.139, -14.983], [-1.551, 1.76, -14.977], [-3.817, 3.118, -14.98], [-1.536, 4.447, -14.931], [0.001, 1.783, -12.939], [2.08, 2.99, -12.763], [0.009, 4.704, -12.761], [-2.084, 2.981, -12.76], [-1.545, 2.674, -10.417], [1.548, 2.671, -10.418], [-0.002, 5.321, -10.417], [-1.528, 0.898, -9.759], [0.002, 3.542, -9.76], [1.527, 0.896, -9.76], [-0.0, 3.554, -7.876], [-1.537, 0.893, -7.876], [-3.078, 3.556, -7.876], [-1.539, 4.443, -7.249], [1.537, 4.444, -7.248], [-0.001, 1.78, -7.246], [0.001, 1.778, -5.355], [1.539, 4.442, -5.357], [-1.537, 4.442, -5.356], [1.538, 0.89, -4.718], [-1.537, 0.89, -4.718], [0.001, 3.554, -4.718], [1.538, 0.888, -2.832], [-1.538, 0.888, -2.832], [0.0, 3.552, -2.832], [-1.538, 2.664, -2.209], [0.0, 0.0, -2.209], [1.538, 2.664, -2.209], [-1.538, 2.664, -0.315], [0.0, 0.0, -0.315], [1.538, 2.664, -0.315], [1.538, 0.888, 0.315], [-1.538, 0.888, 0.315], [0.0, 3.552, 0.315], [1.538, 0.888, 2.203], [-1.538, 0.888, 2.203], [0.0, 3.552, 2.203], [0.0, 1.776, 2.826], [1.538, 4.44, 2.826], [-1.538, 4.44, 2.826], [0.001, 1.771, 4.718], [1.543, 4.443, 4.718], [-1.542, 4.442, 4.718], [1.538, 0.888, 5.37], [-1.537, 0.888, 5.369], [0.0, 3.552, 5.326], [-0.001, 3.549, 7.189], [1.537, 0.885, 7.268], [-1.538, 0.884, 7.269], [-0.0, 5.305, 7.864], [-1.521, 2.67, 7.864], [1.52, 2.671, 7.864], [1.255, 2.815, 9.733], [-1.266, 2.831, 9.734], [0.01, 5.007, 9.735], [-2.655, 1.99, 11.347], [2.671, 2.032, 11.348], [-0.029, 1.298, 11.349], [-0.004, 3.551, 11.997], [-1.536, 0.888, 13.584], [-3.868, 2.312, 13.797], [-1.604, 3.486, 13.799], [0.863, 2.195, 13.797], [1.539, 0.888, 15.943], [-0.748, 2.193, 15.884], [3.818, 2.216, 15.882], [1.555, 3.579, 15.883], [-3.854, 2.215, 18.051], [-1.533, 0.885, 18.04], [-1.527, 3.54, 18.048], [0.775, 2.234, 18.049], [1.536, 0.89, 20.189], [-0.762, 2.214, 20.202], [3.845, 2.211, 20.199], [1.551, 3.557, 20.199], [-3.842, 2.218, 22.367], [-1.517, 0.882, 22.355], [-1.545, 3.535, 22.351], [0.77, 2.234, 22.351]]}, "structure_relaxed_in_r2scan": {"lattice_angstrom": [[4.614, 2.664, 0.0], [-4.614, 2.664, 0.0], [0.755, -2.222, 39.452]], "species": ["Ru", "Ru", "Ru", "Ru", "Si", "Ru", "Ru", "Ru", "Si", "Si", "Si", "C", "C", "C", "Si", "Si", "Si", "C", "C", "C", "Si", "Si", "Si", "C", "C", "C", "Si", "Si", "Si", "C", "C", "C", "Si", "Si", "Si", "C", "C", "C", "Si", "Si", "Si", "C", "C", "C", "Si", "Si", "Si", "C", "C", "C", "Si", "Si", "Si", "C", "C", "C", "Si", "Si", "Si", "Ru", "Ru", "Ru", "Si", "Ru", "Ru", "Ru", "Ru", "Ru", "Ru", "Ru", "Ru", "Ru", "Ru", "Ru", "Ru", "Ru", "Ru", "Ru", "Ru", "Ru", "Ru", "Ru", "Ru"], "cartesian_positions_angstrom": [[0.788, 3.117, -14.998], [-1.52, 1.759, -14.993], [-3.8, 3.11, -14.995], [-1.506, 4.436, -14.913], [0.01, 1.78, -12.93], [2.11, 2.995, -12.772], [0.038, 4.684, -12.77], [-2.096, 2.981, -12.777], [-1.558, 2.675, -10.415], [1.545, 2.674, -10.414], [-0.004, 5.314, -10.414], [-1.528, 0.898, -9.761], [-0.006, 3.537, -9.758], [1.518, 0.901, -9.757], [-0.004, 3.549, -7.871], [-1.538, 0.891, -7.872], [-3.083, 3.556, -7.871], [-1.541, 4.441, -7.245], [1.535, 4.441, -7.246], [-0.004, 1.777, -7.236], [-0.003, 1.777, -5.35], [1.536, 4.44, -5.354], [-1.541, 4.441, -5.354], [1.536, 0.888, -4.717], [-1.54, 0.888, -4.716], [-0.002, 3.553, -4.717], [1.538, 0.888, -2.832], [-1.538, 0.888, -2.832], [0.0, 3.552, -2.832], [-1.538, 2.664, -2.209], [0.0, 0.0, -2.209], [1.538, 2.664, -2.209], [-1.538, 2.664, -0.315], [0.0, 0.0, -0.315], [1.538, 2.664, -0.315], [1.538, 0.888, 0.315], [-1.538, 0.888, 0.315], [0.0, 3.552, 0.315], [1.538, 0.888, 2.203], [-1.538, 0.888, 2.203], [0.0, 3.552, 2.203], [0.0, 1.776, 2.826], [1.538, 4.44, 2.826], [-1.538, 4.44, 2.826], [-0.001, 1.772, 4.718], [1.541, 4.445, 4.718], [-1.545, 4.444, 4.718], [1.536, 0.89, 5.372], [-1.539, 0.89, 5.363], [-0.001, 3.554, 5.322], [-0.003, 3.554, 7.183], [1.536, 0.89, 7.274], [-1.54, 0.891, 7.258], [-0.007, 5.31, 7.859], [-1.521, 2.672, 7.861], [1.522, 2.681, 7.86], [1.26, 2.877, 9.727], [-1.228, 2.8, 9.727], [-0.049, 4.992, 9.726], [-2.66, 2.018, 11.348], [2.649, 2.033, 11.358], [-0.011, 1.3, 11.337], [-0.005, 3.558, 12.017], [-1.53, 0.887, 13.459], [-3.811, 2.258, 13.852], [-1.598, 3.538, 13.826], [0.814, 2.169, 13.831], [1.547, 0.886, 15.95], [-0.764, 2.198, 15.912], [3.846, 2.227, 15.912], [1.574, 3.547, 15.909], [-3.847, 2.211, 18.071], [-1.528, 0.886, 18.032], [-1.526, 3.54, 18.043], [0.771, 2.227, 18.047], [1.554, 0.886, 20.17], [-0.752, 2.215, 20.229], [3.863, 2.216, 20.204], [1.56, 3.546, 20.196], [-3.838, 2.214, 22.376], [-1.522, 0.89, 22.344], [-1.537, 3.535, 22.353], [0.769, 2.224, 22.363]]}}, {"contact_face": "(0001)", "contact_strains_percent": [0.3, 0.3], "area_angstrom2": 57.4, "formula": "C56Ru71Si64", "electron_barrier_eV": 1.39, "hole_barrier_eV": 1.75, "interface_energy_J_per_m2": 1.32, "rough_electron_barrier_at_the_opposite_face_eV": 1.95, "k_mesh": [4, 4, 1], "largest_force_eV_per_angstrom": 0.046, "relaxation_settled": true, "thickest_mixed_layer_angstrom": 2.1, "contact_atoms": 71, "contact_atoms_over_3.6_angstrom_from_the_semiconductors": 46, "structure_from_the_learned_potential": {"lattice_angstrom": [[6.152, 5.327, 0.0], [-7.689, 2.664, 0.0], [1.924, 2.368, 39.299]], "species": ["Ru", "Ru", "Ru", "Ru", "Ru", "Ru", "Ru", "Ru", "Ru", "Si", "Ru", "Ru", "Ru", "Ru", "Ru", "Ru", "Ru", "Ru", "Si", "Si", "Si", "Si", "Si", "Si", "Si", "C", "C", "C", "C", "C", "C", "C", "Si", "Si", "Si", "Si", "Si", "Si", "Si", "C", "C", "C", "C", "C", "C", "C", "Si", "Si", "Si", "Si", "Si", "Si", "Si", "C", "C", "C", "C", "C", "C", "C", "Si", "Si", "Si", "Si", "Si", "Si", "Si", "C", "C", "C", "C", "C", "C", "C", "Si", "Si", "Si", "Si", "Si", "Si", "Si", "C", "C", "C", "C", "C", "C", "C", "Si", "Si", "Si", "Si", "Si", "Si", "Si", "C", "C", "C", "C", "C", "C", "C", "Si", "Si", "Si", "Si", "Si", "Si", "Si", "C", "C", "C", "C", "C", "C", "C", "Si", "Si", "Si", "Si", "Si", "Si", "Si", "C", "C", "C", "C", "C", "C", "C", "Si", "Si", "Si", "Si", "Si", "Si", "Ru", "Ru", "Ru", "Ru", "Ru", "Ru", "Ru", "Ru", "Ru", "Si", "Ru", "Ru", "Ru", "Ru", "Ru", "Ru", "Ru", "Ru", "Ru", "Ru", "Ru", "Ru", "Ru", "Ru", "Ru", "Ru", "Ru", "Ru", "Ru", "Ru", "Ru", "Ru", "Ru", "Ru", "Ru", "Ru", "Ru", "Ru", "Ru", "Ru", "Ru", "Ru", "Ru", "Ru", "Ru", "Ru", "Ru", "Ru", "Ru", "Ru", "Ru", "Ru", "Ru", "Ru", "Ru"], "cartesian_positions_angstrom": [[-2.025, 2.957, -14.877], [-2.552, 5.634, -14.879], [0.032, 4.751, -14.878], [4.645, 5.641, -14.846], [2.59, 3.845, -14.847], [2.063, 6.522, -14.843], [0.543, 2.079, -14.781], [-0.492, 7.412, -14.776], [-4.595, 3.849, -14.776], [-1.515, 4.448, -12.933], [3.099, 5.333, -12.788], [-2.06, 7.21, -12.732], [1.15, 3.536, -12.734], [-3.634, 2.593, -12.728], [-1.05, 1.849, -12.694], [-3.992, 5.345, -12.694], [0.499, 6.144, -12.688], [-6.128, 3.557, -12.618], [-4.586, 2.635, -10.452], [1.555, 2.706, -10.451], [6.112, 5.326, -10.45], [-1.523, 2.637, -10.414], [0.018, 5.357, -10.413], [-3.104, 5.333, -10.411], [3.077, 5.33, -10.394], [-6.15, 3.555, -9.864], [-3.061, 3.546, -9.779], [0.001, 3.57, -9.78], [-1.55, 6.211, -9.778], [1.546, 6.221, -9.723], [3.072, 3.558, -9.72], [-1.538, 0.882, -9.72], [-6.15, 3.556, -7.921], [-3.071, 3.549, -7.885], [0.003, 3.56, -7.885], [-1.543, 6.218, -7.884], [1.54, 6.22, -7.857], [3.074, 3.554, -7.856], [-1.536, 0.889, -7.856], [-0.006, 7.115, -7.263], [0.011, 1.78, -7.264], [-4.617, 4.432, -7.263], [-1.538, 4.442, -7.255], [1.533, 4.444, -7.237], [-3.072, 1.782, -7.237], [4.615, 4.437, -7.236], [0.006, 1.778, -5.362], [1.536, 4.441, -5.35], [-4.615, 4.437, -5.362], [4.616, 4.44, -5.35], [-3.074, 1.78, -5.35], [-1.537, 4.442, -5.358], [-0.002, 7.11, -5.362], [-6.151, 3.553, -4.72], [3.076, 3.55, -4.72], [-3.076, 3.555, -4.72], [-1.535, 6.216, -4.72], [-1.533, 0.89, -4.72], [-0.001, 3.551, -4.72], [1.536, 6.219, -4.72], [-6.152, 3.552, -2.832], [3.076, 3.552, -2.832], [-3.076, 3.552, -2.832], [-1.538, 6.215, -2.832], [-1.538, 0.888, -2.832], [0.0, 3.552, -2.832], [1.538, 6.215, -2.832], [-4.614, 2.664, -2.209], [-3.076, 5.327, -2.209], [-1.538, 2.664, -2.209], [0.0, 5.327, -2.209], [0.0, 0.0, -2.209], [1.538, 2.664, -2.209], [3.076, 5.327, -2.209], [-4.614, 2.664, -0.315], [-3.076, 5.327, -0.315], [-1.538, 2.664, -0.315], [0.0, 5.327, -0.315], [0.0, 0.0, -0.315], [1.538, 2.664, -0.315], [3.076, 5.327, -0.315], [-6.152, 3.552, 0.315], [3.076, 3.552, 0.315], [-3.076, 3.552, 0.315], [-1.538, 6.215, 0.315], [-1.538, 0.888, 0.315], [0.0, 3.552, 0.315], [1.538, 6.215, 0.315], [-6.152, 3.552, 2.203], [3.076, 3.552, 2.203], [-3.076, 3.552, 2.203], [-1.538, 6.215, 2.203], [-1.538, 0.888, 2.203], [0.0, 3.552, 2.203], [1.538, 6.215, 2.203], [0.0, 1.776, 2.826], [1.538, 4.44, 2.826], [-4.614, 4.44, 2.826], [4.614, 4.44, 2.826], [-3.076, 1.776, 2.826], [-1.538, 4.44, 2.826], [0.0, 7.103, 2.826], [-0.0, 1.781, 4.714], [1.541, 4.442, 4.717], [-4.616, 4.437, 4.731], [4.62, 4.44, 4.718], [-3.075, 1.772, 4.715], [-1.541, 4.438, 4.719], [-0.004, 7.103, 4.722], [-6.164, 3.554, 5.372], [3.086, 3.555, 5.362], [-3.076, 3.54, 5.369], [-1.542, 6.212, 5.359], [-1.532, 0.89, 5.352], [-0.0, 3.552, 5.338], [1.54, 6.219, 5.335], [0.011, 3.59, 7.221], [-1.532, 0.889, 7.236], [1.503, 6.205, 7.219], [3.096, 3.563, 7.251], [-1.514, 6.179, 7.255], [-3.081, 3.518, 7.261], [-6.178, 3.563, 7.269], [0.007, 5.325, 7.835], [1.546, 2.694, 7.851], [3.082, 5.364, 7.847], [-4.65, 2.66, 7.86], [-3.063, 5.286, 7.88], [-1.499, 2.657, 7.88], [6.115, 5.292, 7.9], [1.588, 3.101, 9.693], [-5.049, 2.54, 9.714], [2.826, 5.629, 9.718], [-3.045, 5.014, 9.739], [-1.248, 2.665, 9.761], [-1.818, 7.719, 9.771], [0.467, 5.369, 9.975], [-4.753, 4.442, 11.196], [-1.629, 0.909, 11.279], [-2.635, 6.272, 11.629], [-2.22, 3.625, 11.633], [0.37, 2.721, 11.638], [-6.663, 2.662, 11.655], [-4.143, 1.731, 11.712], [2.49, 4.411, 11.711], [-0.192, 5.338, 12.121], [1.431, 1.51, 13.752], [-3.712, 3.263, 13.776], [-1.161, 2.379, 13.768], [5.557, 5.074, 13.776], [3.501, 3.245, 13.779], [3.006, 5.9, 13.819], [0.939, 4.116, 13.852], [-1.724, 5.037, 13.864], [0.432, 6.854, 13.864], [-4.727, 4.446, 15.915], [0.393, 2.66, 15.929], [-6.774, 2.692, 15.932], [-2.174, 3.541, 15.936], [-1.633, 0.9, 15.921], [-2.68, 6.25, 15.936], [-4.188, 1.782, 15.942], [2.473, 4.44, 15.938], [-0.111, 5.334, 15.933], [3.484, 3.261, 18.064], [0.92, 4.15, 18.06], [1.434, 1.494, 18.064], [-1.65, 5.041, 18.059], [-1.132, 2.378, 18.067], [5.536, 5.045, 18.069], [-3.698, 3.266, 18.066], [2.976, 5.925, 18.068], [0.408, 6.818, 18.063], [-4.718, 4.451, 20.204], [0.407, 2.674, 20.197], [-6.767, 2.676, 20.194], [-2.157, 3.56, 20.197], [-1.641, 0.897, 20.198], [-2.671, 6.224, 20.201], [-4.205, 1.782, 20.193], [2.46, 4.444, 20.2], [-0.109, 5.335, 20.19], [3.485, 3.265, 22.346], [0.931, 4.153, 22.324], [1.442, 1.498, 22.326], [-1.653, 5.043, 22.325], [-1.129, 2.378, 22.334], [5.53, 5.032, 22.325], [-3.696, 3.273, 22.325], [2.976, 5.917, 22.324], [0.409, 6.815, 22.332]]}, "structure_relaxed_in_r2scan": {"lattice_angstrom": [[6.152, 5.327, 0.0], [-7.689, 2.664, 0.0], [1.938, 2.382, 39.269]], "species": ["Ru", "Ru", "Ru", "Ru", "Ru", "Ru", "Ru", "Ru", "Ru", "Si", "Ru", "Ru", "Ru", "Ru", "Ru", "Ru", "Ru", "Ru", "Si", "Si", "Si", "Si", "Si", "Si", "Si", "C", "C", "C", "C", "C", "C", "C", "Si", "Si", "Si", "Si", "Si", "Si", "Si", "C", "C", "C", "C", "C", "C", "C", "Si", "Si", "Si", "Si", "Si", "Si", "Si", "C", "C", "C", "C", "C", "C", "C", "Si", "Si", "Si", "Si", "Si", "Si", "Si", "C", "C", "C", "C", "C", "C", "C", "Si", "Si", "Si", "Si", "Si", "Si", "Si", "C", "C", "C", "C", "C", "C", "C", "Si", "Si", "Si", "Si", "Si", "Si", "Si", "C", "C", "C", "C", "C", "C", "C", "Si", "Si", "Si", "Si", "Si", "Si", "Si", "C", "C", "C", "C", "C", "C", "C", "Si", "Si", "Si", "Si", "Si", "Si", "Si", "C", "C", "C", "C", "C", "C", "C", "Si", "Si", "Si", "Si", "Si", "Si", "Ru", "Ru", "Ru", "Ru", "Ru", "Ru", "Ru", "Ru", "Ru", "Si", "Ru", "Ru", "Ru", "Ru", "Ru", "Ru", "Ru", "Ru", "Ru", "Ru", "Ru", "Ru", "Ru", "Ru", "Ru", "Ru", "Ru", "Ru", "Ru", "Ru", "Ru", "Ru", "Ru", "Ru", "Ru", "Ru", "Ru", "Ru", "Ru", "Ru", "Ru", "Ru", "Ru", "Ru", "Ru", "Ru", "Ru", "Ru", "Ru", "Ru", "Ru", "Ru", "Ru", "Ru", "Ru"], "cartesian_positions_angstrom": [[-2.026, 2.95, -14.914], [-2.563, 5.634, -14.908], [0.028, 4.74, -14.91], [4.647, 5.644, -14.861], [2.584, 3.829, -14.867], [2.047, 6.523, -14.864], [0.536, 2.08, -14.785], [-0.497, 7.402, -14.796], [-4.589, 3.855, -14.791], [-1.548, 4.438, -12.946], [3.079, 5.342, -12.795], [-2.081, 7.225, -12.734], [1.159, 3.539, -12.732], [-3.672, 2.58, -12.735], [-1.089, 1.878, -12.719], [-3.975, 5.347, -12.712], [0.474, 6.092, -12.727], [-6.146, 3.562, -12.623], [-4.578, 2.622, -10.449], [1.561, 2.714, -10.45], [6.097, 5.318, -10.449], [-1.519, 2.621, -10.403], [0.032, 5.365, -10.408], [-3.117, 5.334, -10.403], [3.076, 5.329, -10.384], [-6.15, 3.552, -9.882], [-3.057, 3.548, -9.778], [-0.002, 3.568, -9.781], [-1.546, 6.202, -9.778], [1.554, 6.221, -9.706], [3.068, 3.563, -9.708], [-1.54, 0.874, -9.706], [-6.15, 3.551, -7.918], [-3.068, 3.546, -7.882], [0.004, 3.56, -7.883], [-1.543, 6.214, -7.883], [1.544, 6.219, -7.846], [3.073, 3.554, -7.847], [-1.535, 0.883, -7.846], [-0.006, 7.112, -7.26], [0.014, 1.779, -7.26], [-4.616, 4.429, -7.261], [-1.536, 4.44, -7.25], [1.534, 4.441, -7.228], [-3.07, 1.781, -7.227], [4.618, 4.434, -7.228], [0.008, 1.777, -5.359], [1.535, 4.44, -5.346], [-4.616, 4.434, -5.36], [4.616, 4.437, -5.345], [-3.073, 1.78, -5.345], [-1.537, 4.44, -5.356], [-0.004, 7.11, -5.359], [-6.151, 3.552, -4.718], [3.075, 3.548, -4.718], [-3.076, 3.555, -4.718], [-1.535, 6.214, -4.718], [-1.534, 0.889, -4.718], [-0.002, 3.55, -4.718], [1.535, 6.219, -4.719], [-6.152, 3.552, -2.832], [3.076, 3.552, -2.832], [-3.076, 3.552, -2.832], [-1.538, 6.215, -2.832], [-1.538, 0.888, -2.832], [0.0, 3.552, -2.832], [1.538, 6.215, -2.832], [-4.614, 2.664, -2.209], [-3.076, 5.327, -2.209], [-1.538, 2.664, -2.209], [0.0, 5.327, -2.209], [0.0, 0.0, -2.209], [1.538, 2.664, -2.209], [3.076, 5.327, -2.209], [-4.614, 2.664, -0.315], [-3.076, 5.327, -0.315], [-1.538, 2.664, -0.315], [0.0, 5.327, -0.315], [0.0, 0.0, -0.315], [1.538, 2.664, -0.315], [3.076, 5.327, -0.315], [-6.152, 3.552, 0.315], [3.076, 3.552, 0.315], [-3.076, 3.552, 0.315], [-1.538, 6.215, 0.315], [-1.538, 0.888, 0.315], [0.0, 3.552, 0.315], [1.538, 6.215, 0.315], [-6.152, 3.552, 2.203], [3.076, 3.552, 2.203], [-3.076, 3.552, 2.203], [-1.538, 6.215, 2.203], [-1.538, 0.888, 2.203], [0.0, 3.552, 2.203], [1.538, 6.215, 2.203], [0.0, 1.776, 2.826], [1.538, 4.44, 2.826], [-4.614, 4.44, 2.826], [4.614, 4.44, 2.826], [-3.076, 1.776, 2.826], [-1.538, 4.44, 2.826], [0.0, 7.103, 2.826], [-0.004, 1.777, 4.714], [1.536, 4.442, 4.719], [-4.618, 4.435, 4.735], [4.615, 4.439, 4.718], [-3.078, 1.771, 4.716], [-1.541, 4.435, 4.723], [-0.007, 7.1, 4.724], [-6.169, 3.551, 5.373], [3.082, 3.555, 5.367], [-3.078, 3.537, 5.374], [-1.55, 6.21, 5.356], [-1.537, 0.889, 5.35], [-0.001, 3.545, 5.337], [1.539, 6.221, 5.335], [0.008, 3.588, 7.222], [-1.536, 0.888, 7.232], [1.494, 6.206, 7.223], [3.089, 3.566, 7.255], [-1.52, 6.18, 7.252], [-3.082, 3.523, 7.267], [-6.18, 3.562, 7.267], [-0.002, 5.324, 7.81], [1.545, 2.69, 7.856], [3.08, 5.37, 7.853], [-4.655, 2.665, 7.87], [-3.073, 5.289, 7.891], [-1.5, 2.652, 7.883], [6.107, 5.294, 7.901], [1.582, 3.092, 9.687], [-5.056, 2.513, 9.704], [2.822, 5.631, 9.712], [-3.052, 5.03, 9.744], [-1.248, 2.644, 9.75], [-1.814, 7.732, 9.763], [0.475, 5.347, 9.935], [-4.734, 4.466, 11.296], [-1.629, 0.906, 11.328], [-2.615, 6.275, 11.621], [-2.191, 3.643, 11.593], [0.397, 2.701, 11.619], [-6.644, 2.68, 11.616], [-4.132, 1.771, 11.681], [2.499, 4.41, 11.686], [-0.173, 5.347, 12.069], [1.442, 1.504, 13.75], [-3.69, 3.277, 13.765], [-1.158, 2.384, 13.751], [5.564, 5.08, 13.756], [3.51, 3.263, 13.779], [3.0, 5.909, 13.762], [0.931, 4.135, 13.828], [-1.69, 5.054, 13.832], [0.45, 6.848, 13.838], [-4.705, 4.456, 15.869], [0.408, 2.671, 15.908], [-6.765, 2.701, 15.901], [-2.149, 3.552, 15.912], [-1.619, 0.909, 15.861], [-2.661, 6.26, 15.906], [-4.166, 1.792, 15.91], [2.487, 4.453, 15.906], [-0.089, 5.348, 15.892], [3.481, 3.268, 18.03], [0.916, 4.162, 18.018], [1.437, 1.502, 18.018], [-1.65, 5.05, 18.013], [-1.133, 2.383, 18.019], [5.532, 5.048, 18.025], [-3.702, 3.272, 18.029], [2.971, 5.932, 18.011], [0.402, 6.825, 18.045], [-4.702, 4.463, 20.166], [0.426, 2.682, 20.166], [-6.757, 2.689, 20.156], [-2.141, 3.571, 20.168], [-1.623, 0.906, 20.155], [-2.654, 6.231, 20.18], [-4.181, 1.794, 20.157], [2.48, 4.46, 20.173], [-0.085, 5.34, 20.142], [3.486, 3.272, 22.334], [0.928, 4.16, 22.297], [1.442, 1.51, 22.291], [-1.656, 5.047, 22.294], [-1.128, 2.389, 22.319], [5.529, 5.041, 22.304], [-3.698, 3.277, 22.301], [2.975, 5.923, 22.298], [0.405, 6.823, 22.292]]}}], "notes_on_the_results": {"notes": ["the chemical potentials given are in the middle of the range that the two crystals allow; the search could add or remove atoms at those, as if from a reservoir, and the interface energy includes what that gained; had the two crystals been their only source, with pure elements left over, the same cells would give about 1.7 J/m², or less if those elements reacted in turn", "in 1 of its 2 cells the two crystals have mixed, so the interface isn't abrupt: the barrier there is that of the mixed layer found, and not of the contact's own crystal and face, and the interface energy includes the heat of that reaction, as far as this thin cell and short search let it go"]}, "run_times": ["structure search with the learned potential PET-MAD, 2 runs (83 to 191 atoms): 313 to 1,150 s each on 16 vCPUs (AMD EPYC, Intel Xeon).", "r²SCAN relaxation in our DFT code, 2 runs (83 to 191 atoms): 134 to 213 s each on 16 vCPUs (AMD EPYC, Intel Xeon).", "r²SCAN single point in our DFT code (83 atoms): 339 s on 16 vCPUs (AMD EPYC).", "r²SCAN single point in our DFT code (191 atoms): 277 s on 16 vCPUs (AMD EPYC)."]}